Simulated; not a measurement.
{"property": "capture of carriers at a defect's level", "host": "wurtzite GaN", "formula": "GaN", "space_group": "P6_3mc", "defect": "Ca on a site of Ga next to P on a site of N", "symbol": "Ca_Ga–P_N", "level": "(+1/0)", "method": "Every value is calculated by DFT, and not measured, in our plane-wave PAW DFT code. Each is under its method's name: the screened hybrid HSE06; DD-r²SCAN, which is r²SCAN with a share of 1/ε∞ = 0.184 of unscreened exact exchange; the middle-range hybrid HISS; or plain r²SCAN, whose gap is too narrow. The cell has 156 sites, on r²SCAN's lattice, with one mean-value k-point and smooth cutoffs centred on 480 eV (HSE06 and HISS) and 510 eV (DD-r²SCAN and r²SCAN). Each charge's start came from a search of many sites, shapes and spins in r²SCAN and HSE06, on an earlier build. HSE06 relaxed those starts. To find two states that a downhill path joins, one charge's structure is then given the other charge and relaxed. Each method relaxed both states at those spins, and followed each along the line through the minima, with closed shells kept unpolarised. Lower electronic states were searched for at both minima's structures, and not at the other points. The points take a looser SCF tolerance than the default, which moved a test's energy by under 0.2 meV. Where the carrier leaves its orbital on the defect, the difference of the two curves is extended as a straight line. Levels have Kumagai and Oba's correction (Phys. Rev. B 89, 195205), and count from that method's own band edges. The ions beyond the cell are added, as a second vibration that a point charge displaces, to the relaxation energies, Huang–Rhys factors, light, barriers and cross-sections. Cross-sections follow Alkauskas, Yan and Van de Walle (Phys. Rev. B 90, 075202), on each method's anharmonic curves. All take HSE06's electron–phonon coupling with the bands within 26 meV of the edge, uncorrected for the cell's charge, and a point charge's Sommerfeld factor at HSE06's harmonic mean mass. That analysis is by our own code. There is no spin–orbit coupling, dispersion term, vibrational entropy or narrowing of the gap by vibrations.", "lab_check": {"result": "This kind missed most of the marks that were set before it was compared with measurements. Only its levels passed. The figures are HSE06's, mostly for Si, Ge and GaN, and no gate oxide or silicon nitride was checked.", "levels": "Passed in HSE06 and DD-r²SCAN, and missed in the other two. 55 of 57 were found, and missed by 0.13 eV on average (10% of the gap), and by up to 0.67. DD-r²SCAN's missed by 0.13, HISS's by 0.18 and r²SCAN's by 0.28. Differences within a host missed by 0.14 eV, which is 90% of their mean size, though those over 0.2 eV had the right sign in 93% of pairs. The only three in oxides (Ga₂O₃ and ZnO) were all about 0.4 eV too shallow (34 to 71% of their depth). HSE06's gaps of GaN and AlN are 8% too narrow, and the other hybrids' 5 to 16% too wide. Oxides' gaps may be further off.", "relaxation_energies": "Missed. 20 were too large by 0.17 eV on average (53% of the measured mean), as an offset and not a factor, and the other hybrids' were larger still. In GaN about 0.07 eV of that comes from how the measured ones are defined. Changes within a host were good to 28%, and those over 0.1 eV had the right sign in 96% of pairs. Ten phonon energies were 37% too low, largely as they leave out the ions beyond the cell.", "light": "Missed. All 16 energies were too low, by 0.45 eV on average (17%; DD-r²SCAN's missed by 12% and HISS's by 11%) and by up to 1.3 in ZnO, though changes over 0.2 eV within a host all had the right sign. Ten widths in GaN were within 11% on average, but their order was unreliable.", "cross_sections": "Missed badly. 30 of 44 got a value. The 16 that release under three times their relaxation energy were off by a median factor of 10, and by up to 10⁵. The other 14 were off by a median factor of about 6,000, and by up to 10¹⁰ or more, nearly all too low, as were all 7 at attractive centres.", "barriers": "Missed. The cross-sections' own had a value for only 11, which missed by 0.02 eV on average, or as much as their size. Of the 16 classical barriers on the curves, 8 were under 0.1 eV, and the rest were 0.12 to 2.3 eV. So a high barrier or a small cross-section here doesn't show that the real capture is slow."}, "known_error": "A random sample, of 69 levels of 25 defects, was repeated in HSE06 in a cell about twice as large, at one k-point. In gaps over 2 eV the levels moved by 0.3% of the gap on average, the relaxation energies by 1.5% of their mean and the barriers by 5% of theirs. In narrower gaps those were 1.3%, 7% and 27%, the last mostly in a few cases. Cross-sections typically moved under twofold, but at worst by over 10⁵ (in Ge). By the later, fuller set of those repeats, about one in nine distances between the minima, and one in seven Huang–Rhys factors, moved by 10% or more. Searching 26 crossings in all coordinates changed their barriers by about 20% of their mean, and lowered 5 by over 0.1 eV. In a small cell, VASP's HSE06 repeated 172 sums of the two relaxation energies to 0.3% of their mean in the wider gaps, and to 0.5% in the narrower. In one more it ended in another electronic state, and was 55% higher. A barrier that rests on an extended curve is rough. Searching 61 defects again, with three times the random moves, found a lower state at 7 of their 183 stable charges (4%).", "definitions": "Q is the mass-weighted distance along the straight line from the higher charge's minimum (x = 0) to the lower's (x = 1). A charge's relaxation energy is its energy at the other's structure above its own minimum. Its phonon energy is from the cell's curvature along Q about that minimum, and its Huang–Rhys factor counts the phonons in its relaxation. A barrier on the curves is the least classical energy at which the two states meet, with the carrier at its band's edge. Tunnelling or a crossing off the line can make a real activation energy far lower, and a repulsive centre's field adds to it. Marcus's is (released − λ)²/4λ, for the mean relaxation energy λ, where the two are within twofold. A capture is inverted if it releases more than the final charge's relaxation energy. Light's energies are vertical ones, between the level and that band's edge. They're given where they lie in the gap and both charges keep the carrier on the defect, and don't show that it glows. A width is at half height, for a Gaussian. It takes one vibration along the line for all those in the cell, and so is narrower than they would give wherever soft and stiff ones both take part. A cross-section is for direct capture by many phonons alone, into one final structure, and is the coefficient over √(3kT/m), with the density-of-states mass. It leaves out capture through excited or hydrogen-like states, other vibrations, Auger capture and light, so a real one can be far larger. The carrier is taken to be in its band, though many oxides trap holes by themselves. A host's atom between the sites, with an empty site beside it, has sometimes just swung aside by about 1 Å, with its bonds whole. A small v is a vacancy.", "notes_with_values_in_HSE06_unless_they_name_another_method": ["Some of these results are doubtful; see the notes after them."], "band_gap_eV": {"HSE06": 3.21, "DD-r²SCAN": 3.69, "HISS": 4.06, "r²SCAN": 2.36}, "level_above_valence_band_eV": {"HSE06": 1.21, "DD-r²SCAN": 1.23, "HISS": 1.46, "r²SCAN": 0.49}, "distance_between_the_minima_u½Å": {"HSE06": 7.08, "DD-r²SCAN": 7.41, "HISS": 7.15, "r²SCAN": 10.02}, "longest_move_of_an_atom_Å": {"HSE06": 0.65, "DD-r²SCAN": 0.68, "HISS": 0.68, "r²SCAN": 0.97}, "part_of_each_relaxation_energy_from_ions_beyond_the_cell_eV": 0.14, "states": [{"charge": 1, "net_spin_μB": 0, "structure_in_HSE06": "One Ca lies on a 4-fold site of Ga, with 3 N at 2.21 to 2.24 Å and 1 P at 2.65 Å. One P lies 0.92 Å from a 4-fold site of N, with 1 N at 1.80 Å, 3 Ga at 2.17 to 2.29 Å and 1 Ca at 2.65 Å. Those two atoms are 2.65 Å apart. Of the host's other atoms, these have drawn apart: Ga–N from 1.95 to 2.75 Å.", "relaxation_is_a_rough_one_from_an_extended_curve_in": "r²SCAN", "relaxation_energy_eV": {"HSE06": 1.67, "DD-r²SCAN": 1.62, "HISS": 2.02, "r²SCAN": 0.99}, "phonon_energy_meV": {"HSE06": 47, "DD-r²SCAN": 46, "HISS": 50, "r²SCAN": 40}, "Huang_Rhys_factor": {"HSE06": 34.0, "DD-r²SCAN": 34.0, "HISS": 39.0, "r²SCAN": 23.0}}, {"charge": 0, "net_spin_μB": 1, "structure_in_HSE06": "One Ca lies 0.35 Å from a 4-fold site of Ga, with 3 N at 2.18 to 2.19 Å and 1 P at 2.56 Å. One P lies on a 4-fold site of N, with 3 Ga at 2.22 to 2.23 Å and 1 Ca at 2.56 Å. Those two atoms are 2.56 Å apart.", "relaxation_is_a_rough_one_from_an_extended_curve_in": "r²SCAN", "relaxation_energy_eV": {"HSE06": 2.16, "DD-r²SCAN": 2.37, "HISS": 2.53, "r²SCAN": 2.29}, "phonon_energy_meV": {"HSE06": 31, "DD-r²SCAN": 31, "HISS": 35, "r²SCAN": 23}, "Huang_Rhys_factor": {"HSE06": 66.0, "DD-r²SCAN": 73.0, "HISS": 69.0, "r²SCAN": 94.0}}], "electron_capture": {"reaction": "Ca_Ga–P_N(+1) + e⁻ → Ca_Ga–P_N(0)", "centre": "attractive", "energy_released_eV": {"HSE06": 2.0, "DD-r²SCAN": 2.46, "HISS": 2.6, "r²SCAN": 1.87}, "barrier_rests_on_an_extended_curve_in": "HSE06, DD-r²SCAN, HISS and r²SCAN", "barrier_on_the_curves_eV": {"HSE06": 0.04, "DD-r²SCAN": 0.0, "HISS": 0.0, "r²SCAN": 0.08}, "Marcus's_barrier_eV": {"HSE06": 0.0, "DD-r²SCAN": 0.03, "HISS": 0.01}, "emitted_light_eV": {"DD-r²SCAN": 0.09, "HISS": 0.07}, "doubts_on_the_cross_section": "In HSE06 the curves cross close to the minimum at which the coupling was taken, where a coupling that is linear in the move vanishes, so the cross-section may be off tenfold or more, mostly by being too small. The coupling was taken at a minimum beyond the stretch over which the curves follow one orbital, so it may be another orbital's.", "direct_multiphonon_cross_section_at_300_K_cm²": {"HSE06": 1.2e-14}, "in_HSE06": {"coupling_eV_per_u½Å": 0.15, "coupling_taken_at": "Ca_Ga–P_N(+1)", "Sommerfeld_factor_at_300_K": 7.4, "coefficient_at_300_K_cm³_per_s": 3.1e-07, "cross_section_cm²": {"150 K": 1.6e-14, "450 K": 1e-14}, "its_activation_energy_near_300_K_eV": -0.01}}, "hole_capture": {"reaction": "Ca_Ga–P_N(0) + h⁺ → Ca_Ga–P_N(+1)", "centre": "neutral", "energy_released_eV": {"HSE06": 1.21, "DD-r²SCAN": 1.23, "HISS": 1.46, "r²SCAN": 0.49}, "barrier_rests_on_an_extended_curve_in": "r²SCAN", "Marcus's_barrier_eV": {"HSE06": 0.06, "DD-r²SCAN": 0.07, "HISS": 0.07}, "absorbed_light_that_frees_the_carrier_eV": {"DD-r²SCAN": 3.61, "HISS": 3.99}, "doubts_on_the_cross_section": "The coupling was taken at a minimum beyond the stretch over which the curves follow one orbital, so it may be another orbital's.", "direct_multiphonon_cross_section_at_300_K_cm²": {"HSE06": 3.9e-17, "DD-r²SCAN": 1.4e-16, "HISS": 7.2e-18}, "its_range_among_the_hybrids_in_decades": 1.3, "in_HSE06": {"coupling_eV_per_u½Å": 0.019, "coupling_taken_at": "Ca_Ga–P_N(+1)", "Sommerfeld_factor_at_300_K": 1.0, "coefficient_at_300_K_cm³_per_s": 4e-10, "cross_section_cm²": {"150 K": 1e-19, "450 K": 3.1e-16}, "its_activation_energy_near_300_K_eV": 0.16}}, "agreement_between_methods": {"the_level_lies": {"in the gap's lower half": "HSE06, DD-r²SCAN, HISS and r²SCAN"}, "the_lower_barrier_on_the_curves_is": {"the electron's": "HSE06, DD-r²SCAN, HISS and r²SCAN"}, "the_electron's_capture_is": {"not inverted": "HSE06 and r²SCAN", "inverted": "DD-r²SCAN and HISS"}, "the_hole's_capture_is": {"not inverted": "HSE06, DD-r²SCAN, HISS and r²SCAN"}, "range_of_λ_among_the_hybrids_as_percent_of_its_mean": 17}, "atoms_in_HSE06": {"orbital_that_takes_the_carrier": "By Löwdin's projections at x = 0.5 and one k-point, which can make like atoms differ, it has 47% on P1 (mostly p) and 23% on N1 (mostly p), and 3% on the half of the atoms that is furthest from the defect.", "bonds_and_near_distances_that_change_most_Å_from_+1_to_0": ["N1–P1 1.804 → 3.033", "Ga4–N1 2.751 → 1.943", "Ga1–N1 2.077 → 1.946", "Ca1–P1 2.648 → 2.563", "Ga4–N6 1.886 → 1.953", "Ga4–N7 1.883 → 1.946"], "columns": "atom | place at x = 0, in Å from the defect's middle | move to x = 1, in Å | moments at x = 0 and 1, in μB | Bader charges likewise", "nearest_atoms": ["Ca1 | -1.16 0.54 0.34 | -0.42 0.25 0.22 | 0.00 0.11 | 1.45 1.42", "P1 | 1.16 -0.54 -0.34 | -0.63 0.13 0.09 | 0.00 0.56 | -0.28 -0.91", "N1 | 2.96 -0.46 -0.28 | 0.60 0.19 0.13 | 0.00 0.06 | -1.75 -1.66", "Ga1 | 2.05 1.07 0.79 | 0.09 -0.25 -0.16 | 0.00 0.02 | 1.47 1.53", "N2 | -3.06 -0.41 -0.24 | -0.09 -0.05 -0.04 | 0.00 0.01 | -1.74 -1.74", "N3 | -1.27 2.68 -0.23 | 0.00 0.10 -0.05 | 0.00 0.01 | -1.73 -1.74", "N4 | -1.27 0.61 2.58 | -0.01 0.00 0.14 | 0.00 0.01 | -1.73 -1.74", "Ga2 | 0.33 -2.43 0.60 | -0.08 0.00 0.02 | 0.00 0.02 | 1.51 1.53", "Ga3 | 0.34 -0.29 -2.47 | -0.07 0.02 -0.01 | 0.00 0.02 | 1.53 1.55", "N5 | 1.92 -3.24 -0.17 | -0.01 0.14 0.02 | 0.00 0.06 | -1.67 -1.66", "Ga4 | 5.26 0.77 0.57 | -0.12 -0.13 -0.08 | 0.00 0.01 | 1.62 1.68", "N6 | 5.07 0.63 2.44 | 0.03 0.00 0.00 | 0.00 0.00 | -1.67 -1.69", "N7 | 5.06 2.50 -0.16 | 0.03 -0.01 0.00 | 0.00 0.00 | -1.67 -1.69"]}, "curves_in_HSE06": {"columns": "x | Q in u½Å | the cell's energy in eV above its own minimum, of Ca_Ga–P_N(+1) | of Ca_Ga–P_N(0). Brackets mark a point that the curve leaves out, as one charge's electrons are changing their state there or before it, and a dash one that wasn't obtained.", "points": ["-0.33 | -2.33 | 2.679 | (4.903)", "-0.27 | -1.88 | 1.457 | (3.689)", "-0.19 | -1.35 | 0.621 | (2.847)", "-0.15 | -1.05 | 0.340 | (2.550)", "0.00 | 0.00 | 0.000 | (2.019)", "0.17 | 1.18 | 0.213 | 1.640", "0.33 | 2.36 | 0.610 | 1.206", "0.50 | 3.54 | 0.991 | 0.780", "0.67 | 4.72 | 1.267 | 0.410", "0.83 | 5.90 | 1.418 | 0.125", "1.00 | 7.08 | 1.523 | 0.000", "1.19 | 8.40 | 1.850 | 0.244", "1.28 | 9.08 | 2.246 | 0.636", "1.40 | 9.88 | (3.042) | 1.450", "1.50 | 10.62 | – | 2.662"]}, "host_crystal": {"primitive_cell_Å": ["3.1839 0.0000 0.0000", "-1.5920 2.7574 0.0000", "0.0000 0.0000 5.1846"], "supercell_matrix": [[3, -1, 1], [-2, -3, 2], [1, -2, -2]], "nearest_image_Å": 12.6, "means_over_directions_in_r²SCAN": {"optical_permittivity": 5.43, "static_permittivity": 9.95, "mean_longitudinal_optical_phonon_meV": 91}, "masses_of_one_band_and_valley_in_HSE06": {"electron": {"density_of_states": 0.2, "harmonic_mean": 0.2}, "hole": {"density_of_states": 1.4, "harmonic_mean": 0.51}}}, "notes_on_the_results": {"notes_with_values_in_HSE06_unless_they_name_another_method": ["At the other charge's structure Ca_Ga–P_N(+1) has a lower electronic state than the one whose values are given: by 0.26 eV in HSE06 (net spin 2 μB), 0.37 eV in DD-r²SCAN (net spin 2 μB) and 0.41 eV in HISS (net spin 0 μB).", "This Ca_Ga–P_N(0) lies 0.18 eV above the lowest that was found at that charge, and so is metastable. The level between the two charges' lowest states is at 1.03 eV from the valence band's edge.", "In HSE06, DD-r²SCAN and HISS the carrier changes its orbital on the defect between the minima. The curves keep to one orbital, so barriers beyond that change are less sure.", "In HSE06, DD-r²SCAN and HISS an atom moves by over 0.6 Å, so one straight vibration describes the change only roughly.", "In r²SCAN an atom ended over 0.25 Å from its start, so the values are for another structure than HSE06's.", "In r²SCAN a curve has a hump between the minima, so the straight line is a poor path, and its barriers, phonon energies and cross-sections may be far off."]}, "run_times": ["HSE06 relaxation and search for lower electronic states in our DFT code, 4 runs (156 atoms): 22 to 30 s each on one H100.", "HSE06 in our DFT code: both charges' relaxations, the points of both curves, and the searches for lower electronic states (156 atoms): 231 s on one H100.", "HSE06 relaxation of the perfect supercell, and band edges in the primitive cell, in our DFT code (156 atoms): 19 s on one H200.", "HSE06 electron–phonon couplings with the band edges in our DFT code (156 atoms): 55 s on one H100.", "DD-r²SCAN in our DFT code: both charges' relaxations, the points of both curves, and the searches for lower electronic states (156 atoms): 322 s on one H100.", "DD-r²SCAN relaxation of the perfect supercell, and band edges in the primitive cell, in our DFT code (156 atoms): 17 s on one H200.", "HISS in our DFT code: both charges' relaxations, the points of both curves, and the searches for lower electronic states (156 atoms): 296 s on one H100.", "HISS relaxation of the perfect supercell, and band edges in the primitive cell, in our DFT code (156 atoms): 28 s on one H200.", "r²SCAN in our DFT code: both charges' relaxations, the points of both curves, and the searches for lower electronic states (156 atoms): 1,262 s on 32 vCPUs (AMD EPYC 9755).", "r²SCAN relaxation of the perfect supercell, and band edges in the primitive cell, in our DFT code (156 atoms): 12 s on one H200."]}